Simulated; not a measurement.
{"formula": "LaMgNiAl", "space_group": "Cmc2_1", "property": "optical response and colour of a metal", "method": {"name": "r²SCAN", "program": "dft", "known_error": "In our tests on 21 metals, its reflectance near 633 nm missed the measured one by 4 percentage points in the median, but by 19 to 28 in copper, TiN and AuAl₂, and in an earlier test by 38 in VN."}, "notes": ["The spectrum is that of independent particles, without local fields or spin–orbit coupling. The free electrons' damping isn't calculated, but taken as 0.1 eV. The transitions between bands are smeared by 0.1 eV, and their lifetimes, which would smooth peaks and dips, are left out.", "A reflectance is a flat surface's at normal incidence, and the colour is that of its mirror reflection in daylight. They and ε are means over polarisations. The film is free-standing and has that mean ε, and the sunlight is AM1.5G. The sphere is far smaller than the wavelength, and a value for a range is a mean over photon energy.", "r²SCAN misplaces the f levels of La, so the transitions from or to them are unreliable.", "The lowest plasmon is taken as the first energy at which ε₁ rises through zero with an ε₂ under 2, or under 5 if that zero is sharp. The strongest peak of energy loss can lie far higher. Over 8 eV ε₁ often grazes zero, so the plasmon can be many eV wide, and another zero could have counted. Its energy hasn't been tested against measurement."], "structure": {"cell": {"a": 4.409, "b": 9.835, "c": 7.514}, "sites": [["La", "4a", 0, 0.0521, 0], ["Mg", "4a", 0, 0.3413, 0.1872], ["Ni", "4a", 0, 0.212, 0.4896], ["Al", "4a", 0, 0.3369, 0.7957]], "relaxed_in": "r²SCAN", "starting_structure": "a calculated one from the Open Quantum Materials Database"}, "values": {"unscreened_plasma_energy_of_free_electrons_eV": 2.7, "least_unscreened_plasma_energy_over_polarisations_eV": 2.52, "polarisation_of_plasmon_and_onset": "along a", "lowest_plasmon_eV": 12.84, "interband_onset_eV": null, "reflectance_percent": {"450 nm": 57, "550 nm": 57, "633 nm": 56, "650 nm": 56}, "permittivity_at_633_nm": {"ε1": 2.5, "ε2": 26}, "interband_ε2": {"0.5 eV": 54, "0.75 eV": 42, "1 eV": 33, "1.25 eV": 28, "1.5 eV": 26, "2 eV": 26, "3 eV": 14, "5 eV": 6.1}, "colour_CIELAB": {"L*": 80, "a*": -2, "b*": 0, "C*": 2}, "sunlight_absorbed_by_an_opaque_piece_percent": 42, "daylight_through_a_10_nm_film_percent": 18, "width_of_hyperbolic_range_eV": 0.0, "absorption_of_a_small_sphere_in_water_um2_per_um3": {"400 to 700 nm": 14, "700 to 1350 nm": 4.9}, "mean_interband_ε2_from_800_to_2500_nm": 34}, "ground_state": {"method": "r²SCAN", "program": "dft", "energy_above_hull_meV_per_atom": 27, "magnetic_order": "none"}, "notes_on_the_results": {"notes": ["The free electrons' plasma energy is 2.70 eV (2.9 along a, 2.5 along b and 2.7 along c). The plasmon is given for light polarised along a, where the crystal conducts best. That polarisation's ε₁ first rises through zero at 0.26 eV, but with an ε₂ of 91 that is too damped to count as a plasmon. The lowest zero that is sharp, or has little loss, is the plasmon at 12.84 eV.", "Up to 8 eV, the mean ε₂ of the transitions between bands has a local peak of 65 at 0.4 eV. For light polarised along a, the ε₂ of the transitions between bands is already over 1 at 0.3 eV, the lowest energy that is looked at, so no onset is given. A clear window, in which it stays under 1 just above the plasmon, is looked for only where the plasmon lies under 5 eV.", "At 633 nm, by axis, ε is −1.4 + 19i along a, 0.67 + 38i along b and 8.2 + 22i along c. Depending on the polarisation, it reflects 54% along a, 63% along b and 51% along c, a contrast of 12 points.", "The absorption of a small sphere of it in water has no strong, clear peak between 0.5 and 5 eV, but rises to 89 μm² per μm³ by 5 eV. The sphere's plasmon needs ε₁ near −3.5 and a small ε₂.", "From 0.3 eV, the lowest energy that is looked at, to 2.32 eV, ε₁ is negative for one polarisation and positive for another. But to count as hyperbolic it has to be larger in size than ε₂ in both, and no such range is 0.05 eV wide. Within that stretch it comes nearest at 0.52 eV, where ε is −9.9 + 76i along a, 27 + 32i along b and −11 + 59i along c."]}, "run_times": {"this_property": ["r²SCAN single point with independent-particle optics (8 atoms, 400 k-points, 200-point k-mesh for the optics, 124 bands, k·p interpolation between the k-points): 2.1 min on 4 vCPUs (AMD EPYC)."]}}